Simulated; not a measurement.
{"formula": "Sr2AgAu4Si3", "space_group": "P-4m2", "property": "Bader charges", "method": {"name": "r²SCAN, with Bader's analysis of the density", "program": "our DFT code", "known_error": "In our tests on over 100 crystals, our DFT code's and VASP's mean charges of an element differed by 0.01 e in the median, and by about 0.3 e at most, in perchlorates, where our DFT code's match a calculation with all the electrons."}, "notes": ["Sites are numbered by element in the order of the structure's list, and are given only where an element's atoms differ by 0.05 e or more.", "A Bader charge is not an oxidation state: in a salt it's usually smaller, and in an alloy it also counts how the atoms share the space.", "Our own script averages the atoms' charges, and gives any maximum of the density on a bond between two like atoms of a non-metal or metalloid to those atoms.", "Electrons between the atoms, as in an electride, count as an atom's unless the density has a maximum there.", "The values leave out spin–orbit coupling."], "values": {"mean_charges_e": {"Sr": 1.45, "Ag": -0.04, "Au": -0.97, "Si": 0.34}, "charges_of_unlike_sites_e": {"Au1": -0.86, "Au2": -0.87, "Au3": -1.06, "Si1": 0.06, "Si2": 0.47}, "mean_basin_volumes_Å3": {"Sr": 18.2, "Ag": 19.2, "Au": 25.1, "Si": 17.0}}, "structure": {"cell": {"a": 4.457, "c": 10.41}, "sites": [["Sr", "2g", 0, 0.5, 0.251], ["Ag", "1a", 0, 0, 0], ["Au", "1c", 0.5, 0.5, 0.5], ["Au", "1d", 0, 0, 0.5], ["Au", "2g", 0, 0.5, 0.8581], ["Si", "1b", 0.5, 0.5, 0], ["Si", "2g", 0, 0.5, 0.6252]], "relaxed_in": "r²SCAN", "starting_structure": "a calculated one from the Alexandria database"}, "ground_state": {"method": "r²SCAN", "program": "our DFT code", "energy_above_hull_meV_per_atom": 50, "magnetic_order": "none"}, "run_times": {"this_property": ["Our DFT code, r²SCAN single point with Bader charges (10 atoms, 432 k-points): 38 s on 4 vCPUs (AMD EPYC)."]}}